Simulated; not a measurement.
{"series": "On ScF₃(100) at its fivefold site, one Sc atom takes one SCH₃ after another", "what_changes": "their number", "about": "These values are gathered from the members' own records, and the series may have further members that aren't given here. A pair of members is compared in the methods that have both. The methods disagree on it if two put it in opposite orders, each by more than any stated margin, and it's otherwise too close to tell if one is within that margin. Signs are counted likewise. A percentage is null where the mean size is within the margin. Agreement between methods doesn't show that they're right.", "quantities": [{"quantity": "the energy to take up the last ligand from its acid, in eV", "methods_and_checks": ["A model of a step in thermal atomic layer etching. Materials and reagents are varied systematically, so this pair needn't be a known or workable etch. Each value is the energy of its equation's right side less the left, so a large positive one is a very unfavourable step. What isn't in square brackets is a gas. Each gas is the one written molecule, though some would condense or form dimers, as those of Al and Ga do strongly. Plane-wave PAW DFT, with no zero-point terms. Learned potentials proposed the structures, r²SCAN+rVV10 converged them, and any other method is a single point on those. RPBE has no dispersion term, so can put a state that dispersion binds, as it does a large adsorbed molecule, far too high. This sort missed our check against the temperatures at which chlorosilanes and TiCl₄ begin to etch fluoride powders, which tests only an order. Over 17 cases, the energy of an atom's whole removal from one flat face in r²SCAN+rVV10 put 28 of 38 like pairs (74%) in the measured order, where the mark was 75% and chance gives 50%. Those cases rest on seven slabs, and no other ligand or sort of surface was tested. With two or more ligands on the atom, one search alone can miss a far lower form. "], "members": [{"member": "1", "note": "[surface] + CH₃SH → [Sc with 1 SCH₃] + HF. Its own record lists a doubt.", "r²SCAN+rVV10": 0.55, "HSE06-D3(BJ)": 0.49, "rev-vdW-DF2": 0.61, "RPBE": 0.96, "ωB97M-V": 0.54}, {"member": "2", "note": "[Sc with 1 SCH₃] + CH₃SH → [Sc with 2 SCH₃] + HF. Its own record lists a doubt.", "r²SCAN+rVV10": 0.59, "HSE06-D3(BJ)": 0.56, "rev-vdW-DF2": 0.74, "RPBE": 1.36, "ωB97M-V": 0.6}, {"member": "3", "note": "[Sc with 2 SCH₃] + CH₃SH → [Sc with 3 SCH₃] + HF. By a learned potential, the surface with 3 SCH₃ on its Sc atom and 3 F fewer is metastable by about 0.3 eV. Its own record lists a doubt.", "r²SCAN+rVV10": 1.15, "HSE06-D3(BJ)": 1.08, "rev-vdW-DF2": 1.22, "RPBE": 1.81, "ωB97M-V": 1.17}], "agreement": {"margin": 0.03, "all methods but RPBE": {"on_each_member's_sign": {"agree": 3, "disagree": 0}, "on_each_pair's_order": {"agree": 3, "disagree": 0}}, "all methods": {"on_each_member's_sign": {"agree": 3, "disagree": 0}, "on_each_pair's_order": {"agree": 3, "disagree": 0}}, "HSE06-D3(BJ) against r²SCAN+rVV10": {"on_each_member's_sign": {"agree": 3, "disagree": 0}, "on_each_pair's_order": {"agree": 3, "disagree": 0}, "mean_difference": -0.0533, "mean_absolute_difference_as_percent_of_the_mean_size": 7.0, "mean_absolute_difference_in_changes_between_members_as_percent_of_their_mean_size": 6.7}, "rev-vdW-DF2 against r²SCAN+rVV10": {"on_each_member's_sign": {"agree": 3, "disagree": 0}, "on_each_pair's_order": {"agree": 3, "disagree": 0}, "mean_difference": 0.0933, "mean_absolute_difference_as_percent_of_the_mean_size": 12.2, "mean_absolute_difference_in_changes_between_members_as_percent_of_their_mean_size": 15.0}, "ωB97M-V against r²SCAN+rVV10": {"on_each_member's_sign": {"agree": 3, "disagree": 0}, "on_each_pair's_order": {"agree": 3, "disagree": 0}, "mean_difference": 0.00667, "mean_absolute_difference_as_percent_of_the_mean_size": 1.7, "mean_absolute_difference_in_changes_between_members_as_percent_of_their_mean_size": 5.0}, "RPBE against r²SCAN+rVV10": {"on_each_member's_sign": {"agree": 3, "disagree": 0}, "on_each_pair's_order": {"agree": 3, "disagree": 0}, "mean_difference": 0.613, "mean_absolute_difference_as_percent_of_the_mean_size": 80.3, "mean_absolute_difference_in_changes_between_members_as_percent_of_their_mean_size": 60.0}}}, {"quantity": "the energy for the atom to leave with its ligands, in eV", "methods_and_checks": ["A model of a step in thermal atomic layer etching. Materials and reagents are varied systematically, so this pair needn't be a known or workable etch. Each value is the energy of its equation's right side less the left, so a large positive one is a very unfavourable step. What isn't in square brackets is a gas. Each gas is the one written molecule, though some would condense or form dimers, as those of Al and Ga do strongly. Plane-wave PAW DFT, with no zero-point terms. Learned potentials proposed the structures, r²SCAN+rVV10 converged them, and any other method is a single point on those. RPBE has no dispersion term, so can put a state that dispersion binds, as it does a large adsorbed molecule, far too high. This sort missed our check against the temperatures at which chlorosilanes and TiCl₄ begin to etch fluoride powders, which tests only an order. Over 17 cases, the energy of an atom's whole removal from one flat face in r²SCAN+rVV10 put 28 of 38 like pairs (74%) in the measured order, where the mark was 75% and chance gives 50%. Those cases rest on seven slabs, and no other ligand or sort of surface was tested. With two or more ligands on the atom, one search alone can miss a far lower form. "], "members": [{"member": "1", "note": "[Sc with 1 SCH₃] → [vacancy] + ScF₂(SCH₃). In r²SCAN+rVV10 the vacancy can heal by 0.5 eV. Its own record lists a doubt.", "r²SCAN+rVV10": 5.41, "HSE06-D3(BJ)": 5.89, "rev-vdW-DF2": 5.09, "RPBE": 4.53, "ωB97M-V": 5.51}, {"member": "2", "note": "[Sc with 2 SCH₃] → [vacancy] + ScF(SCH₃)₂. In r²SCAN+rVV10 the vacancy can heal by 0.5 eV. Its own record lists a doubt.", "r²SCAN+rVV10": 5.74, "HSE06-D3(BJ)": 6.17, "rev-vdW-DF2": 5.29, "RPBE": 4.16, "ωB97M-V": 5.87}, {"member": "3", "note": "[Sc with 3 SCH₃] → [vacancy] + Sc(SCH₃)₃. By a learned potential, the surface with 3 SCH₃ on its Sc atom and 3 F fewer is metastable by about 0.3 eV. In r²SCAN+rVV10 the vacancy can heal by 0.5 eV. Its own record lists a doubt.", "r²SCAN+rVV10": 5.56, "HSE06-D3(BJ)": 6.0, "rev-vdW-DF2": 5.05, "RPBE": 3.49, "ωB97M-V": 5.73}], "agreement": {"margin": 0.03, "all methods but RPBE": {"on_each_member's_sign": {"agree": 3, "disagree": 0}, "on_each_pair's_order": {"agree": 2, "disagree": 1}}, "all methods": {"on_each_member's_sign": {"agree": 3, "disagree": 0}, "on_each_pair's_order": {"agree": 1, "disagree": 2}}, "HSE06-D3(BJ) against r²SCAN+rVV10": {"on_each_member's_sign": {"agree": 3, "disagree": 0}, "on_each_pair's_order": {"agree": 3, "disagree": 0}, "mean_difference": 0.45, "mean_absolute_difference_as_percent_of_the_mean_size": 8.1, "mean_absolute_difference_in_changes_between_members_as_percent_of_their_mean_size": 15.2}, "rev-vdW-DF2 against r²SCAN+rVV10": {"on_each_member's_sign": {"agree": 3, "disagree": 0}, "on_each_pair's_order": {"agree": 2, "disagree": 1}, "mean_difference": -0.427, "mean_absolute_difference_as_percent_of_the_mean_size": 7.7, "mean_absolute_difference_in_changes_between_members_as_percent_of_their_mean_size": 57.6}, "ωB97M-V against r²SCAN+rVV10": {"on_each_member's_sign": {"agree": 3, "disagree": 0}, "on_each_pair's_order": {"agree": 3, "disagree": 0}, "mean_difference": 0.133, "mean_absolute_difference_as_percent_of_the_mean_size": 2.4, "mean_absolute_difference_in_changes_between_members_as_percent_of_their_mean_size": 21.2}, "RPBE against r²SCAN+rVV10": {"on_each_member's_sign": {"agree": 3, "disagree": 0}, "on_each_pair's_order": {"agree": 1, "disagree": 2}, "mean_difference": -1.51, "mean_absolute_difference_as_percent_of_the_mean_size": 27.1, "mean_absolute_difference_in_changes_between_members_as_percent_of_their_mean_size": 360.6}}}, {"quantity": "the energy of the whole removal from this site, in eV", "methods_and_checks": ["A model of a step in thermal atomic layer etching. Materials and reagents are varied systematically, so this pair needn't be a known or workable etch. Each value is the energy of its equation's right side less the left, so a large positive one is a very unfavourable step. What isn't in square brackets is a gas. Each gas is the one written molecule, though some would condense or form dimers, as those of Al and Ga do strongly. Plane-wave PAW DFT, with no zero-point terms. Learned potentials proposed the structures, r²SCAN+rVV10 converged them, and any other method is a single point on those. RPBE has no dispersion term, so can put a state that dispersion binds, as it does a large adsorbed molecule, far too high. This sort missed our check against the temperatures at which chlorosilanes and TiCl₄ begin to etch fluoride powders, which tests only an order. Over 17 cases, the energy of an atom's whole removal from one flat face in r²SCAN+rVV10 put 28 of 38 like pairs (74%) in the measured order, where the mark was 75% and chance gives 50%. Those cases rest on seven slabs, and no other ligand or sort of surface was tested. With two or more ligands on the atom, one search alone can miss a far lower form. "], "members": [{"member": "1", "note": "[surface] + CH₃SH → [vacancy] + ScF₂(SCH₃) + HF. In r²SCAN+rVV10 the vacancy can heal by 0.5 eV. Its own record lists a doubt.", "r²SCAN+rVV10": 5.96, "HSE06-D3(BJ)": 6.38, "rev-vdW-DF2": 5.7, "RPBE": 5.49, "ωB97M-V": 6.05}, {"member": "2", "note": "[surface] + 2 CH₃SH → [vacancy] + ScF(SCH₃)₂ + 2 HF. In r²SCAN+rVV10 the vacancy can heal by 0.5 eV. Its own record lists a doubt.", "r²SCAN+rVV10": 6.87, "HSE06-D3(BJ)": 7.22, "rev-vdW-DF2": 6.64, "RPBE": 6.48, "ωB97M-V": 7.02}, {"member": "3", "note": "[surface] + 3 CH₃SH → [vacancy] + Sc(SCH₃)₃ + 3 HF. In r²SCAN+rVV10 the vacancy can heal by 0.5 eV. Its own record lists a doubt.", "r²SCAN+rVV10": 7.84, "HSE06-D3(BJ)": 8.12, "rev-vdW-DF2": 7.62, "RPBE": 7.62, "ωB97M-V": 8.04}], "agreement": {"margin": 0.03, "all methods but RPBE": {"on_each_member's_sign": {"agree": 3, "disagree": 0}, "on_each_pair's_order": {"agree": 3, "disagree": 0}}, "all methods": {"on_each_member's_sign": {"agree": 3, "disagree": 0}, "on_each_pair's_order": {"agree": 3, "disagree": 0}}, "HSE06-D3(BJ) against r²SCAN+rVV10": {"on_each_member's_sign": {"agree": 3, "disagree": 0}, "on_each_pair's_order": {"agree": 3, "disagree": 0}, "mean_difference": 0.35, "mean_absolute_difference_as_percent_of_the_mean_size": 5.1, "mean_absolute_difference_in_changes_between_members_as_percent_of_their_mean_size": 7.4}, "rev-vdW-DF2 against r²SCAN+rVV10": {"on_each_member's_sign": {"agree": 3, "disagree": 0}, "on_each_pair's_order": {"agree": 3, "disagree": 0}, "mean_difference": -0.237, "mean_absolute_difference_as_percent_of_the_mean_size": 3.4, "mean_absolute_difference_in_changes_between_members_as_percent_of_their_mean_size": 2.1}, "ωB97M-V against r²SCAN+rVV10": {"on_each_member's_sign": {"agree": 3, "disagree": 0}, "on_each_pair's_order": {"agree": 3, "disagree": 0}, "mean_difference": 0.147, "mean_absolute_difference_as_percent_of_the_mean_size": 2.1, "mean_absolute_difference_in_changes_between_members_as_percent_of_their_mean_size": 5.9}, "RPBE against r²SCAN+rVV10": {"on_each_member's_sign": {"agree": 3, "disagree": 0}, "on_each_pair's_order": {"agree": 3, "disagree": 0}, "mean_difference": -0.36, "mean_absolute_difference_as_percent_of_the_mean_size": 5.2, "mean_absolute_difference_in_changes_between_members_as_percent_of_their_mean_size": 13.3}}}, {"quantity": "the energy of the whole removal from the bulk crystal, in eV", "methods_and_checks": ["A model of a step in thermal atomic layer etching. Materials and reagents are varied systematically, so this pair needn't be a known or workable etch. Each value is the energy of its equation's right side less the left, so a large positive one is a very unfavourable step. What isn't in square brackets is a gas. Each gas is the one written molecule, though some would condense or form dimers, as those of Al and Ga do strongly. Plane-wave PAW DFT, with no zero-point terms. Learned potentials proposed the structures, r²SCAN+rVV10 converged them, and any other method is a single point on those. RPBE has no dispersion term, so can put a state that dispersion binds, as it does a large adsorbed molecule, far too high. This sort missed our check against the temperatures at which chlorosilanes and TiCl₄ begin to etch fluoride powders, which tests only an order. Over 17 cases, the energy of an atom's whole removal from one flat face in r²SCAN+rVV10 put 28 of 38 like pairs (74%) in the measured order, where the mark was 75% and chance gives 50%. Those cases rest on seven slabs, and no other ligand or sort of surface was tested. With two or more ligands on the atom, one search alone can miss a far lower form. "], "members": [{"member": "1", "note": "[Sc's share of the crystal] + CH₃SH → ScF₂(SCH₃) + HF. Its own record lists a doubt.", "r²SCAN+rVV10": 4.68, "HSE06-D3(BJ)": 4.55, "rev-vdW-DF2": 4.19, "RPBE": 3.4, "ωB97M-V": 4.75}, {"member": "2", "note": "[Sc's share of the crystal] + 2 CH₃SH → ScF(SCH₃)₂ + 2 HF. Its own record lists a doubt.", "r²SCAN+rVV10": 5.59, "HSE06-D3(BJ)": 5.39, "rev-vdW-DF2": 5.13, "RPBE": 4.39, "ωB97M-V": 5.71}, {"member": "3", "note": "[Sc's share of the crystal] + 3 CH₃SH → Sc(SCH₃)₃ + 3 HF. Its own record lists a doubt.", "r²SCAN+rVV10": 6.56, "HSE06-D3(BJ)": 6.29, "rev-vdW-DF2": 6.11, "RPBE": 5.53, "ωB97M-V": 6.73}], "agreement": {"margin": 0.03, "all methods but RPBE": {"on_each_member's_sign": {"agree": 3, "disagree": 0}, "on_each_pair's_order": {"agree": 3, "disagree": 0}}, "all methods": {"on_each_member's_sign": {"agree": 3, "disagree": 0}, "on_each_pair's_order": {"agree": 3, "disagree": 0}}, "HSE06-D3(BJ) against r²SCAN+rVV10": {"on_each_member's_sign": {"agree": 3, "disagree": 0}, "on_each_pair's_order": {"agree": 3, "disagree": 0}, "mean_difference": -0.2, "mean_absolute_difference_as_percent_of_the_mean_size": 3.6, "mean_absolute_difference_in_changes_between_members_as_percent_of_their_mean_size": 7.4}, "rev-vdW-DF2 against r²SCAN+rVV10": {"on_each_member's_sign": {"agree": 3, "disagree": 0}, "on_each_pair's_order": {"agree": 3, "disagree": 0}, "mean_difference": -0.467, "mean_absolute_difference_as_percent_of_the_mean_size": 8.3, "mean_absolute_difference_in_changes_between_members_as_percent_of_their_mean_size": 2.1}, "ωB97M-V against r²SCAN+rVV10": {"on_each_member's_sign": {"agree": 3, "disagree": 0}, "on_each_pair's_order": {"agree": 3, "disagree": 0}, "mean_difference": 0.12, "mean_absolute_difference_as_percent_of_the_mean_size": 2.1, "mean_absolute_difference_in_changes_between_members_as_percent_of_their_mean_size": 5.3}, "RPBE against r²SCAN+rVV10": {"on_each_member's_sign": {"agree": 3, "disagree": 0}, "on_each_pair's_order": {"agree": 3, "disagree": 0}, "mean_difference": -1.17, "mean_absolute_difference_as_percent_of_the_mean_size": 20.9, "mean_absolute_difference_in_changes_between_members_as_percent_of_their_mean_size": 13.3}}}]}